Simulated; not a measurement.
{"step": "Sc(CH3NC(CH3)NCH2)(Me-amd)2* → Sc(Me-amd)2* + CH3NC(CH3)NCH2*", "abbreviations": {"Me-amd": "N,N'-dimethylacetamidinate, C4H9N2"}, "face": "Al₃Sc(111)", "about": "Part of a network of reactions for the thermal atomic layer deposition of Al3Sc on itself. The slab was cut from the crystal at rev-vdW-DF2's lattice (a = 4.094 Å), and is 7.3 Å thick, with its lowest 50% of atoms held and Al and Sc outermost. In rev-vdW-DF2 it had the lowest surface energy of 9 endings of 5 low-index faces that aren't polar, each in its smallest cell, at chemical potentials midway between those of the film's equilibria with its two neighbouring solids. In rev-vdW-DF2's tests of this slab with Cl, CO and an adatom, a finer k-mesh than the energies' moved an energy of adsorption by up to 0.03 eV (2.3%), a wider cell (where the site was the same) by 0.04 eV (2.8%), and more held layers by 0.11 eV (7.6%), where the percentages are of those energies' mean size.", "method": "Plane-wave PAW DFT in our DFT code. rev-vdW-DF2 made the structures and vibrations, from starts that learned potentials proposed, and r²SCAN+rVV10, optB88-vdW and RPBE are single points on those structures. optB88-vdW is close kin to rev-vdW-DF2, so their agreement shows little, and RPBE has no dispersion, so it binds large fragments too weakly. A star marks what is adsorbed. Each fragment is alone in its cell on a clean face, where a film that grows is crowded and rough. Energies are electronic, with no zero-point energy unless they say so. The slab is Al84Sc28, with its lowest 56 atoms held, in a cell of 2.03 nm² by 27.5 Å, with a dipole correction. Its k-mesh is 2×2 shifted for structures and 2×2 shifted for energies, which are extrapolated from a Gaussian smearing of 0.2 eV. Each energy had a search for lower electronic states. rev-vdW-DF2's also tested for a magnet, and the other methods have spin only where it found one. Wavenumbers are with the slab held still, so by the reduced mass the stretch of a bond to one of its atoms is too low, by up to about half where that atom is much the lighter. Reactants and products are each at their lowest found, and apart, from runs that aren't among those timed here. Atoms count as bonded within 1.22 times the sum of their covalent radii plus 0.1 Å, and hollows of different stacking aren't told apart.", "search": "The learned potential PET-MAD began 32 scans, and refined the lowest, which it also tried at 24 other places. Another learned potential climbed from 32 copies of the lowest tops. DFT tried 4 of the lowest paths, and a lower one may exist. Moves between sites and conformers are taken to be faster than the step. One calculator jumped between all these structures, which is the likely cause of any warning on its trajectory's energy.", "known_errors": ["Against 15 barriers of small molecules on Ru, Rh, Ir and NiAl, derived from measurements (three are those of functionals that match molecular beams, one of them RPBE), the mean absolute error was 0.41 eV (46% of the mean size) in rev-vdW-DF2, 0.50 (55%) in r²SCAN+rVV10, 0.35 (39%) in optB88-vdW and 0.16 (18%) in RPBE. On average rev-vdW-DF2 put the 7 from the gas 0.56 eV (77%) too low, the 5 splittings on the surface 0.29 eV (31%) too low and the 3 recombinations 0.28 eV (22%) too high. In rev-vdW-DF2, 29 differences between them of over 0.2 eV (0.87 on average) were 58% off, and 86% had the right sign. So rev-vdW-DF2 missed our pass mark (0.2 eV and 25%, with differences under 50% off and 85% right in sign). RPBE met it. Trends between faces are barely tested. No measured case had a halogen, a precursor or a large ligand, or was on Mo or a silicide.", "In all 26 whole reactions that were checked against tabulated enthalpies (of metal halides, carbonyls and RuO₄), all four methods put the way from the gaseous precursor to the film too far uphill, by a mean 1.6 to 1.9 eV a molecule (47% to 57% of the mean size). Their spread doesn't show this error, and how it's shared among the steps is unknown.", "A random 162 steps were searched again on PET-MAD alone, about three times as hard and from another seed. In rev-vdW-DF2 its top was over 0.1 eV lower (about 14% of a typical barrier) in 24, and that much higher in 11. Only 10 of the lower ones were converged saddles that lead to the products, and those were at most 0.5 eV lower.", "As a test of the program alone, VASP made r²SCAN+rVV10 single points on the same structures for 1099 steps of smaller fragments without spin. Its barriers differed from our DFT code's by a mean 0.004 eV (0.6% of their mean size), and by at most 0.03."], "outcome": "The top is a saddle that was converged on DFT's forces, with a negative curvature along its mode. DFT relaxations from its two sides gave the structures before and after it. Those could stop at 0.05 eV/Å, so either may be a shelf and no true minimum.", "top_above_the_reactants_eV": {"rev-vdW-DF2": 0.52, "r²SCAN+rVV10": 0.55, "optB88-vdW": 0.54, "RPBE": 0.47, "range": "0.08 eV, 15% of their mean size (0.03 eV without RPBE)"}, "reaction_energy_eV": {"rev-vdW-DF2": -0.3, "r²SCAN+rVV10": -0.32, "optB88-vdW": -0.24, "RPBE": -0.71, "range": "0.47 eV, 120% of their mean size (0.08 eV without RPBE)", "signs": "agree"}, "rates": {"about": "By transition-state theory, at kT/h over the highest in free energy of the top and the two sides, with no tunnelling, diffusion or count of equivalent paths. Where two fragments meet, a constant is per site, and is to be multiplied by both coverages. The adsorbate's atoms vibrate harmonically on a rigid slab, with imaginary modes and those under 50 cm⁻¹ raised to that, which understates the entropy of what is loosely bound.", "°C": [200, 300, 400], "forward": {"rev-vdW-DF2_zero_point_change_to_the_top_eV": 0.01, "rev-vdW-DF2_prefactor_over_the_top_at_300_°C_per_s": "3.0e+12", "log10_rate_constant_per_s": {"rev-vdW-DF2": [6.8, 7.8, 8.5], "r²SCAN+rVV10": [6.5, 7.6, 8.3], "optB88-vdW": [6.7, 7.7, 8.4], "RPBE": [7.4, 8.3, 8.9], "range": [0.9, 0.7, 0.6], "range_without_RPBE": [0.3, 0.2, 0.2]}}, "backward": {"rev-vdW-DF2_zero_point_change_to_the_top_eV": 0.01, "rev-vdW-DF2_prefactor_over_the_top_at_300_°C_per_s": "3.3e+11", "log10_rate_constant_per_s": {"rev-vdW-DF2": [2.7, 4.2, 5.3], "r²SCAN+rVV10": [2.2, 3.8, 4.9], "optB88-vdW": [3.2, 4.6, 5.7], "RPBE": [-1.1, 1.1, 2.6], "range": [4.3, 3.5, 3.1], "range_without_RPBE": [1.0, 0.8, 0.8]}}}, "in_rev-vdW-DF2": {"apart": {"Sc(CH3NC(CH3)NCH2)(Me-amd)2*": "Sc to 3 Al and 1 Sc; C to 1 Al and 1 Sc; H to 1 Sc; N to 1 Al; N to 1 Sc (×2)", "Sc(Me-amd)2*": "Sc to 3 Al and 1 Sc; N to 1 Sc", "CH3NC(CH3)NCH2*": "C to 1 Al and 1 Sc; N to 1 Al and 1 Sc; N to 1 Al"}, "along_the_path": {"before": {"eV_against_the_top_on_the_structures_mesh": -0.11, "parting_Sc1–N11_Å": 2.4, "bonded": "Sc to 2 Al and 1 Sc; C to 1 Al and 1 Sc; N to 1 Al and 1 Sc; N to 1 Al; N to 1 Sc"}, "top": {"eV_against_the_top_on_the_structures_mesh": 0.0, "parting_Sc1–N11_Å": 3.1, "bonded": "Sc to 2 Al and 1 Sc; C to 1 Al; N to 1 Al and 1 Sc (×2); C to 1 Sc; N to 1 Sc"}, "after": {"eV_against_the_top_on_the_structures_mesh": -0.04, "parting_Sc1–N11_Å": 3.88, "bonded": "Sc to 1 Al and 1 Sc; C to 1 Al; N to 1 Al and 1 Sc (×2); C to 1 Sc; N to 1 Sc"}}, "at_the_top": {"bonds_to_the_slab_Å": {"Sc1–Al(s)": [2.83, 3.22], "Sc1–Sc(s)": [3.33], "C2–Al(s)": [2.06], "N5–Al(s)": [2.03], "N5–Sc(s)": [2.35], "C6–Sc(s)": [2.61], "N11–Al(s)": [2.1], "N11–Sc(s)": [2.58], "N35–Sc(s)": [2.49]}, "own_bonds_Å": {"C2–N5": 1.48, "N5–C6": 1.35, "C6–C7": 1.5, "C6–N11": 1.36, "N11–C12": 1.48, "Sc1–N20": 2.16, "C16–N20": 1.45, "Sc1–C21": 2.6, "N20–C21": 1.33, "C21–C22": 1.51, "Sc1–N26": 2.21, "C21–N26": 1.34, "N26–C27": 1.45, "Sc1–N35": 2.26, "C31–N35": 1.47, "Sc1–C36": 2.58, "N35–C36": 1.37, "C36–C37": 1.5, "Sc1–N41": 2.14, "C36–N41": 1.32, "N41–C42": 1.45}, "bader_charge_e": -1.43, "bader_charges_e": {"Sc1": 1.76, "C2": -0.29, "N5": -1.41, "C6": 0.87, "C7": 0.02, "N11": -1.37, "C12": 0.28, "C16": 0.36, "N20": -1.22, "C21": 0.98, "C22": 0.0, "N26": -1.2, "C27": 0.36, "C31": 0.31, "N35": -1.22, "C36": 0.96, "C37": 0.0, "N41": -1.23, "C42": 0.34}, "work_function_eV": {"clean": 4.43, "with_it": 2.96}, "d_band_centre_of_the_bonded_atoms_when_clean_eV": 1.96, "largest_move_of_a_slab_atom_Å": 0.29, "wavenumbers_cm-1": "23i 43 44 46 62 66 69 70 73 80 95 107 117 120 134 141 147 155 160 166 177 179 186 206 221 224 234 239 248 258 262 263 270 301 314 336 342 347 369 390 476 496 518 532 537 542 544 568 574 584 642 782 787 789 915 934 935 992 999 1003 1006 1026 1052 1062 1076 1076 1078 1084 1087 1097 1104 1107 1121 1127 1131 1149 1157 1194 1322 1330 1340 1347 1350 1361 1370 1383 1385 1393 1399 1403 1404 1412 1414 1416 1418 1425 1431 1432 1434 1438 1442 1444 1448 1450 1451 1454 1462 1506 1520 2863 2871 2877 2890 2893 2908 2912 2918 2929 2935 2939 2944 2947 2951 2975 2985 2992 2997 2999 3001 3005 3011 3012 3051 3054 3065", "structure_Å": "Sc1 0.00 0.00 2.48; C2 5.00 0.91 1.81; H3 5.11 -0.10 2.27; H4 5.42 1.66 2.49; N5 3.59 1.19 1.48; C6 2.86 1.98 2.29; C7 3.34 2.32 3.67; H8 2.50 2.52 4.34; H9 3.94 1.49 4.07; H10 3.99 3.21 3.66; N11 1.70 2.49 1.79; C12 1.01 3.47 2.65; H13 1.67 4.30 2.94; H14 0.60 2.99 3.55; H15 0.17 3.90 2.08; C16 2.45 -2.23 3.40; H17 2.12 -2.87 2.55; H18 2.42 -2.88 4.29; H19 3.50 -1.94 3.21; N20 1.56 -1.09 3.50; C21 1.44 -0.38 4.62; C22 2.22 -0.70 5.87; H23 2.25 0.16 6.56; H24 1.77 -1.55 6.40; H25 3.25 -0.98 5.62; N26 0.55 0.62 4.53; C27 0.17 1.39 5.69; H28 -0.24 0.77 6.51; H29 -0.60 2.12 5.41; H30 1.01 1.97 6.12; C31 -2.63 2.14 3.05; H32 -3.70 2.27 2.81; H33 -2.51 2.18 4.15; H34 -2.10 3.00 2.62; N35 -2.08 0.91 2.49; C36 -2.49 -0.25 3.09; C37 -3.77 -0.31 3.88; H38 -4.09 -1.35 4.03; H39 -4.56 0.24 3.36; H40 -3.63 0.15 4.87; N41 -1.66 -1.27 2.95; C42 -1.91 -2.58 3.51; H43 -1.08 -3.24 3.23; H44 -1.98 -2.55 4.62; H45 -2.84 -3.03 3.12; Sc(s) -1.98 1.03 0.00; Al(s) 0.27 -0.84 -0.20; Al(s) 0.69 1.96 0.03; Al(s) 5.89 1.11 -0.03; Sc(s) 3.44 2.95 -0.06; Al(s) 2.94 0.03 -0.05"}}, "notes": ["Whatever has over nine atoms other than H is in a wider cell than the rest. Each energy is taken against its own cell's clean slab."], "run_times": ["a search for a fragment's poses with the learned potential PET-MAD (157 atoms): 3,635 s on 16 vCPUs (AMD EPYC).", "a search for a step's saddles with the learned potential PET-MAD (157 atoms): 3,653 s on 16 vCPUs (AMD EPYC).", "rev-vdW-DF2 search for a saddle and its ends in our DFT code, with the learned potential PET-MAD choosing the steps, 2 runs (157 atoms): 901 to 6,036 s each on 16 vCPUs (AMD EPYC).", "rev-vdW-DF2 relaxation of a slab in our DFT code (112 atoms): 53 s on 16 vCPUs (AMD EPYC).", "rev-vdW-DF2 single point on a slab in our DFT code, with a search for lower electronic states, 3 runs (112 to 157 atoms): 47 to 721 s each on 16 vCPUs (AMD EPYC, Intel Xeon).", "r²SCAN+rVV10 single point on a slab in our DFT code, with a search for lower electronic states, 2 runs (112 to 157 atoms): 137 to 153 s each on 16 vCPUs (AMD EPYC).", "optB88-vdW single point on a slab in our DFT code, with a search for lower electronic states, 2 runs (112 to 157 atoms): 37 to 96 s each on 16 vCPUs (AMD EPYC, Intel Xeon).", "RPBE single point on a slab in our DFT code, with a search for lower electronic states, 2 runs (112 to 157 atoms): 37 to 162 s each on 16 vCPUs (AMD EPYC, Intel Xeon).", "searches for saddles and their ends with a learned potential, and not DFT (157 atoms): 40 s on one shared H100.", "rev-vdW-DF2 force constants of an adsorbate by finite differences in our DFT code, 8 runs (157 atoms): 694 to 2,155 s each on 16 vCPUs (AMD EPYC, Intel Xeon)."]}